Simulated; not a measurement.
{"formula": "Mn5Si3O12", "space_group": "I4_1/a", "property": "relaxed structure and ground state", "method": {"name": "PBE+U (U = 3.9 eV on Mn)", "program": "dft", "in_general": "The crystal is relaxed with density functional theory in a plane-wave PAW code, using PBE+U, with spin. That is PBE, a GGA functional, with Dudarev's U of 2.4 eV on V, 2.8 eV on Cr, 3.9 eV on Mn, 3.5 eV on Fe, 3.32 eV on Co, 6.2 eV on Ni, 4.38 eV on Mo and 6.2 eV on W. DFT starts from a learned potential's guess (PET-MAD or PET-OMat) where that lies near the starting structure, and from the starting structure too where the guess goes far. A few collinear magnetic orders are tried wherever a moment survives, and the relaxation keeps the starting symmetry unless such an order, or an order of the orbitals, lowers it. All this is at 0 K, for perfectly ordered crystals, without zero-point energy, spin–orbit coupling or long-range dispersion forces. Each U acts on the metal's d orbitals, made orthogonal to its neighbours' orbitals. The values are those that Wang et al. use (2021, Sci. Rep. 11, 15496), but we refitted V's, Cr's and Fe's to measured enthalpies, since theirs act on other orbitals and are too strong on these. With a U the d electrons can settle in several states. So where a magnetic ion's electrons have a choice of orbitals, or a magnet has little or no gap, the DFT code searches for the lowest state within the cell. Where its orbitals have less symmetry than the crystal, the atoms are free to follow.", "caveats": ["The reference energies of O₂, F₂, Cl₂ and each metal with a U, and most values of U, were fitted to measured formation enthalpies, which may have included this crystal's."]}, "caution": "Some of these results are doubtful; see the notes after them.", "structure": {"origin_choice": 2, "cell": {"a": 11.965, "c": 12.07}, "sites": [["Mn", "8c", 0, 0, 0], ["Mn", "8d", 0, 0, 0.5], ["Mn", "8e", 0, 0.25, 0.3719], ["Mn", "16f", 0.1262, 0.0016, 0.7516], ["Si", "4a", 0, 0.25, 0.125], ["Si", "4b", 0, 0.25, 0.625], ["Si", "16f", 0.1244, 0.4953, 0.7607], ["O", "16f", 0.0345, 0.0482, 0.3284], ["O", "16f", 0.0365, 0.4416, 0.8541], ["O", "16f", 0.0461, 0.1534, 0.0385], ["O", "16f", 0.0521, 0.3425, 0.5353], ["O", "16f", 0.1489, 0.0405, 0.5433], ["O", "16f", 0.168, 0.4675, 0.0624]], "relaxed_in": "PBE+U (U = 3.9 eV on Mn)", "starting_structure": "a measured one from the Crystallography Open Database", "before_relaxation": {"space_group": "Ia-3d", "cell": {"a": 11.801}, "sites": [["Mn", "16a", 0, 0, 0], ["Mn", "24c", 0.125, 0, 0.25], ["Si", "24d", 0.375, 0, 0.25], ["O", "96h", 0.0362, 0.0516, 0.6569]]}}, "values": {"volume_Å3_per_atom": 10.8, "density_g_per_cm3": 4.24, "formation_energy_eV_per_atom": -2.484, "band_gap_eV": 1.28, "least_direct_gap_eV": 1.28, "magnetic_order": "antiferromagnetic", "net_spin_moment_μB_per_formula_unit": 0.0, "largest_atomic_spin_moment_μB": 4.4}, "measured": ["Measured at 298 K, in space group Ia-3d: a = 11.801 Å (Arlt et al., Physics and Chemistry of Minerals, 1998; COD 9006585). That crystal was made under high pressure. The relaxed volume is 5.1% larger. The relaxed crystal is less symmetric than the measured one: its cell's shape differs by strains of up to 0.6%, and its atoms are displaced by up to 0.19 Å."], "notes_on_the_results": {"notes": ["Relaxed Mn₅Si₃O₁₂: space group I4_1/a, 80 atoms in the primitive cell, 10.80 Å³ per atom, 4.24 g/cm³", "The crystal began in space group Ia-3d with 80 atoms in the primitive cell, and lost some of that symmetry.", "Neighbours: Mn1 and Mn2 have 6 O at 1.92 to 2.19 Å [MnO₆ octahedron, uneven bonds, angles 87 to 93°]. Mn3 and Mn4 have 8 O at 2.23 to 2.57 Å. Si1, Si2 and Si3 have 4 O at 1.65 to 1.67 Å [SiO₄ tetrahedron, angles 99 to 117°]. O1 has 1 Si at 1.65 Å and 3 Mn (1 at 2.19, 1 at 2.23 and 1 at 2.51 Å). O2, O3, O4 and O5 have 1 Si at 1.65 to 1.67 Å and 3 Mn (1 at 1.92 to 2.03 and 2 at 2.32 to 2.57 Å). O6 has 1 Si at 1.65 Å and 3 Mn (1 at 2.18, 1 at 2.26 and 1 at 2.34 Å). The shortest Mn–Si distance is 2.98 Å, Mn–Mn 3.32 Å and Si–Si 3.66 Å.", "Formation energy: −2.484 eV per atom, from Mn's fitted energy, Si (space group Fd-3m) and O₂'s fitted energy.", "Magnetism: antiferromagnetic, with no net moment. Spins are parallel out to 3.33 Å, and opposed in half of the Mn1–Mn4 pairs at 3.36 Å and in none of the Mn2–Mn3 pairs at 3.37 Å. The moments within atomic spheres, whose radii are about 0.4 of each atom's shortest bond and so grow with it, are Mn1 ±3.41, Mn2 ±3.40, Mn3 ±4.40, Mn4 ±4.32, O6 ±0.03 μB.", "This is the lowest state found from 84 collinear starts. On the structure relaxed from parallel spins, rougher runs with fewer k-points give the states these energies in meV per Mn, by the share of pairs that are opposed: this order (none of Mn2–Mn4 at 3.32 Å, half of Mn1–Mn4 at 3.36 Å and all of Mn4–Mn4 at 5.62 Å), −1.5; none of Mn2–Mn4 at 3.32 Å, all of Mn1–Mn4 at 3.36 Å and none of Mn4–Mn4 at 5.62 Å, −0.5; parallel, 0; all of Mn2–Mn4 at 3.32 Å, half of Mn1–Mn4 at 3.36 Å and all of Mn4–Mn4 at 5.62 Å, +1.8. With the full k-points, and relaxed only where that promised a gain, this state lies 1.5 meV per Mn below parallel spins. Relaxing this order promised next to no gain, so its structure is the one to which the parallel start relaxed. The list leaves out further states, from 0.0 up.", "Occupations of the d shells' natural orbitals, out of 1 for each spin, with U = 3.9 eV on Mn: Mn1, majority 1.00 × 3, 0.99, 0.47 and minority 0.23, 0.15, 0.07, 0.05 × 2; Mn2, majority 1.00 × 3, 0.99, 0.48 and minority 0.23, 0.14, 0.07, 0.06, 0.04; Mn3, majority 1.00 × 4, 0.99 and minority 0.06 × 2, 0.04, 0.03, 0.01; Mn4, majority 1.00 × 4, 0.99 and minority 0.07, 0.06, 0.04, 0.03, 0.01.", "These electrons may settle in several states, and this is the lowest that a search found in this cell. Their orbitals have less symmetry than the starting structure, and the atoms were free to follow. A run that starts from free atoms' orbitals, with high parallel spins, ends instead in a metal. That lies 8 meV per atom above the lowest state that a search of the orbitals finds, with both on a starting guess that a learned potential had relaxed and DFT hadn't.", "Band gap (PBE+U): 1.28 eV, direct, at Γ."]}, "run_times": {"this_calculation": ["The learned potential PET-OMat, first guess at the structure, which DFT may not use (80 atoms): 8 s on 4 vCPUs (Intel Xeon).", "PBE+U single point, 6 runs (80 atoms, 3×3×3 k-mesh, spin-polarised): 32 s to 4.5 min each on 16 vCPUs, summing to 9.2 min.", "PBE+U search for the lowest filling of the orbitals (80 atoms, 2×2×2 k-mesh, spin-polarised, light settings): 9.7 min on 32 vCPUs (AMD EPYC).", "PBE+U search for the lowest filling of the orbitals, 2 runs (80 atoms, 4 k-points, spin-polarised, light settings): 1.9 to 2.3 min each on 4 vCPUs.", "PBE+U relaxation, 2 runs (80 atoms, spin-polarised): 55 s (3×3×3 k-mesh, 8 steps) and 1.7 min (16 k-points, 9 steps) on 16 vCPUs.", "PBE+U single point, 91 runs (spin-polarised): from 12 s (80 atoms, 2×2×2 k-mesh, light settings) to 85 s (80 atoms, 4×4×4 k-mesh) on 16 vCPUs, summing to 39 min.", "PBE+U single point with band energies, 2 runs (80 atoms, 4×4×4 k-mesh, spin-polarised): 65 s (bands at 5 k-points) and 1.8 min (bands at 24 k-points) on 16 vCPUs (AMD EPYC).", "Together these used 20 vCPU-hours."]}}